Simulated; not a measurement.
{"formula": "CaScIn2", "space_group": "P4/mmm", "property": "relaxed structure and formation energy", "method": {"name": "r²SCAN", "program": "dft", "known_error": "On alloys and other crystals with few anions or none in our tests, it missed measured formation enthalpies by 0.05 eV per atom and volumes by 1.5% on average. Its competing phases and elements may have used any of our builds. Put on one zero, their energies agreed within 0.13 meV per atom in nine of ten, but about one magnetic run in fifty ended in another state."}, "notes": ["A learned potential took the relaxation's first steps, and DFT finished it. No distortion of lower symmetry was looked for, except any that an order of spins or orbitals brings, so the crystal may be unstable against one.", "The hull is built from a list of measured and predicted phases of these elements, in the same method. Most of those were relaxed by a learned potential and then loosely by DFT, which in a few left the potential's cell as it was.", "In our tests the cohesive energies of 22 transition metals missed by 0.4 eV per atom on average, and a compound carries its elements' errors in proportion.", "The states at the Fermi level are averaged over about 0.1 eV.", "The formation energy is relative to fcc Ca, hcp Sc (ferromagnetic in r²SCAN, unlike the real metal; the moments lower that metal by about 40 meV per Sc atom) and tetragonal In.", "Our list of phases has no other structure of this formula, so none was compared."], "values": {"formation_energy_eV_per_atom": -0.488, "energy_above_hull_meV_per_atom": 83, "cohesive_energy_eV_per_atom": 3.22, "band_gap_eV": 0.0, "states_at_fermi_level_per_eV_per_atom": 0.29, "unenhanced_sommerfeld_coefficient_mJ_per_K2_per_mol_of_atoms": 0.68, "density_g_per_cm3": 5.28, "volume_Å3_per_atom": 24.73, "magnetic_order": "none", "dimensions_of_bonding": 3, "is_polar": false, "nearest_neighbours_Å": {"Ca–In": 3.24, "Sc–In": 3.24}, "neighbours": {"Sc": "8 In at 3.24 Å and 4 Ca at 3.34 Å [cuboctahedron]", "Ca": "8 In at 3.24 Å and 4 Sc at 3.34 Å [cuboctahedron]", "In": "4 Sc at 3.24 Å, 4 Ca at 3.24 Å and 4 In at 3.34 Å [cuboctahedron]"}, "lowest_mixture_of_other_formulas": [{"formula": "CaIn", "space_group": "I4/mmm", "share_of_atoms": 0.5, "formation_energy_eV_per_atom": -0.586, "structure_is_from": "the Materials Project"}, {"formula": "ScIn", "space_group": "P4/mmm", "share_of_atoms": 0.5, "formation_energy_eV_per_atom": -0.556, "structure_is_from": "the Materials Project"}], "energy_above_that_mixture_meV_per_atom": 83}, "structure": {"cell": {"a": 4.727, "c": 4.427}, "sites": [["Sc", "1a", 0, 0, 0], ["Ca", "1c", 0.5, 0.5, 0], ["In", "2e", 0, 0.5, 0.5]], "relaxed_in": "r²SCAN", "before_relaxation": {"source": "a guess, made by putting other elements into a known structure and scaling its cell", "space_group": "P4/mmm", "cell": {"a": 4.916, "c": 4.177}, "sites": [["Sc", "1a", 0, 0, 0], ["Ca", "1c", 0.5, 0.5, 0], ["In", "2e", 0, 0.5, 0.5]]}}, "notes_on_the_results": {"notes": ["No lower state came from starting with parallel or opposed spins."]}, "run_times": {"relaxation_and_ground_state": ["The learned potential PET-MAD, first guess at the structure, which DFT may not use (4 atoms): 11 s on 4 vCPUs (Intel Xeon).", "r²SCAN single point, 10 runs: from 4 s (4 atoms, 320 k-points, light settings) to 10 s (8 atoms, 160 k-points, spin-polarised, light settings) on 4 vCPUs (AMD EPYC), summing to 73 s.", "r²SCAN relaxation (4 atoms, 384 k-points, 7 steps): 11 s on 4 vCPUs (AMD EPYC).", "r²SCAN relaxation (4 atoms, 2,178 k-points, 5 steps): 10 s on 16 vCPUs (AMD EPYC).", "r²SCAN single point with band energies (4 atoms, 432 k-points, bands at 210 k-points): 9 s on 4 vCPUs (AMD EPYC).", "Together these used 9.6 vCPU-minutes."]}}